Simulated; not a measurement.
{"formula": "C11H5AuCl2F5N", "space_group": "P-1", "property": "refractive index and optical absorption", "method": {"name": "r²SCAN+rVV10 by independent particles, moved to HSE06's gap, without excitons, local fields, phonons or spin–orbit coupling", "program": "dft", "known_error": "In our tests on three crystals of molecules or rare-gas atoms the refractive index was 6 to 9% too high, partly because their relaxed cells are denser than the measured ones."}, "notes": ["Local fields, which are strong in a molecule or a molecular ion, would lower the index most along its bonds, and can halve the birefringence. If p, d or f levels of Au form a band edge, spin–orbit coupling mixes them, which can brighten a weak or forbidden transition, though not one that parity forbids, and can shrink the spread between polarisations.", "The onsets rest on HSE06's gap, which is too narrow in such crystals, and leave out excitons, which lower a real edge and so take back much of that error, or reverse it. In our two tests, that gap lay 0.3 and 0.4 eV above the measured edge of absorption.", "Coordinates of k are in the reciprocal axes of the conventional cell.", "The remaining notes are on the crystal's structure and ground state.", "In a crystal of molecules, the gap in r²SCAN+rVV10 was typically 35 to 45% narrower than by G₀W₀ in our tests."], "structure": {"cell": {"a": 7.505, "b": 7.643, "c": 12.829, "alpha": 82.63, "beta": 75.56, "gamma": 63.09}, "sites": [["N", "2i", 0.1756, 0.2272, 0.1379], ["H", "2i", 0.0053, 0.0833, 0.1257], ["H", "2i", 0.0091, 0.191, 0.4453], ["H", "2i", 0.1112, 0.9435, 0.677], ["H", "2i", 0.2411, 0.3489, 0.3622], ["H", "2i", 0.3382, 0.37, 0.1625], ["Au", "2i", 0.2637, 0.2515, 0.9679], ["C", "2i", 0.0114, 0.8732, 0.7085], ["C", "2i", 0.052, 0.1413, 0.1811], ["C", "2i", 0.0564, 0.2007, 0.3587], ["C", "2i", 0.1852, 0.2884, 0.3131], ["C", "2i", 0.2356, 0.2634, 0.7391], ["C", "2i", 0.2413, 0.3002, 0.2021], ["C", "2i", 0.2973, 0.2707, 0.6279], ["C", "2i", 0.3485, 0.273, 0.807], ["C", "2i", 0.4098, 0.6989, 0.3518], ["C", "2i", 0.4761, 0.2888, 0.5821], ["C", "2i", 0.4739, 0.7073, 0.2408], ["Cl", "2i", 0.238, 0.5577, 0.9834], ["Cl", "2i", 0.2944, 0.9444, 0.948], ["F", "2i", 0.0614, 0.2467, 0.7783], ["F", "2i", 0.1853, 0.2606, 0.5644], ["F", "2i", 0.2377, 0.6798, 0.3954], ["F", "2i", 0.3559, 0.6974, 0.1816], ["F", "2i", 0.4621, 0.7053, 0.5249]], "relaxed_in": "r²SCAN+rVV10", "starting_structure": "a measured one from the Crystallography Open Database"}, "values": {"refractive_index_at_long_wavelengths": 1.8, "electronic_permittivity": 3.22, "refractive_index_at_589_nm": 1.85, "refractive_index_at_589_nm_by_polarisation": {"at 50° from a": 1.64, "nearly perpendicular to the ab plane": 1.92, "at 23° from b": 1.96}, "birefringence_at_long_wavelengths": 0.289, "birefringence_at_589_nm": 0.326, "abbe_number": 21, "onset_of_direct_absorption_at_1_per_μm_eV": 3.71, "onset_above_band_gap_eV": 0.23, "onset_of_direct_absorption_at_10_per_μm_eV": 4.88, "direct_absorption_at_589_nm_per_μm": 0, "efficiency_of_an_ideal_solar_cell_0.5_μm_thick_by_direct_absorption_percent": 0.7}, "ground_state": {"method": "r²SCAN+rVV10", "program": "dft", "energy_above_hull_meV_per_atom": 318, "magnetic_order": "none"}, "notes_on_the_results": {"notes": ["Every transition is moved up by 1.03 eV, which makes the least direct gap 3.47 eV, as in HSE06. That is also its band gap.", "The transition across r²SCAN+rVV10's least direct gap, at the zone-boundary point k = (0, 0, 0.5), is forbidden or nearly so: its Kane energy 2|p|²/m is under 0.01 eV. The first transition at that point whose mean Kane energy is 1 eV or more lies 1.42 eV higher.", "Some polarisation reaches 1 per μm at 3.57 eV, and at 4.95 eV all of them do, a spread of 1.37 eV. The first polarisation lies at 10° from b and the last at 25° from a, 78° apart.", "Up to 10 eV, the mean ε₂, smoothed by 0.1 eV, has peaks of 0.51 at 4.0 eV, 9.2 at 6.3 eV, 1.3 at 7.4 eV and 1.4 at 8.6 eV."]}, "run_times": {"this_property": ["HSE06 single point with band energies (50 atoms, 18 k-points, bands at 7 k-points): 54 s on 32 vCPUs (Intel Xeon).", "r²SCAN+rVV10 single point with independent-particle optics (50 atoms, 32 k-points, 16-point k-mesh for the optics, 262 bands, k·p interpolation between the k-points): 3.4 min on 16 vCPUs (Intel Xeon).", "r²SCAN+rVV10 single point with independent-particle optics (50 atoms, 32 k-points, 1 k-point for the optics, 69 empty bands): 68 s on 16 vCPUs (Intel Xeon).", "Together these used 1.7 vCPU-hours."]}}